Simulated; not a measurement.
{"what": "The passage of one Ar atom from the gas through graphene with a six-atom hole (one ring) whose 6 rim atoms are replaced by N.", "series": ["Gases through graphene with a six-atom hole (one ring) whose 6 rim atoms are replaced by N (the gas changes)", "Ar through openings in graphene (the opening changes)"], "method": "Plane-wave PAW DFT in VASP 6.6.1, with Gaussian smearing of 0.05 eV, and a correction of the energy for the cell's dipole. Structures, and every value that names no other method, are from r²SCAN+rVV10 on a shifted 2×2 k-mesh, at its own lattice constant. Structures, paths and vibrations are on quicker settings (450 eV, coarser grids and softer datasets), and the values under energies are single points at 500 eV. At each minimum and top the next lower total moment was tried too. So was the next higher, if the free guest and the empty sheet have that much, if moments were opposed, or if the gap for turning a spin was under 1.2 eV. Where a low-lying state had two or more unpaired electrons on separate atoms, one start with those opposed was tried as well. The values of HSE06+D3(BJ), rev-vdW-DF2, RPBE+D3(0) are single points at those structures, from r²SCAN+rVV10's lowest spin state and any of another total within 0.4 eV, and not their own minima or saddles. D3 is added by the library dftd3, with no three-body term. Each value under energies includes the change that r²SCAN+rVV10 gave on a shifted 4×4 k-mesh. The periodic cell is neutral, with one guest, and the sheet free-standing, with no substrate or field. Spin is collinear, with no spin–orbit coupling. Energies are static, with no zero-point or thermal terms, except where they say so.", "search": "The learned potential PET-MAD-S 1.6 proposed the structures. It relaxed the gas from 36 random places and turns within the sheet, each at a fixed height and within 3.0 Å of the defect's middle, and from ten above it. From 1 of the lowest of those in which the gas and the sheet stayed whole, it pulled the gas out to both sides, which gave 1 whole way through. r²SCAN+rVV10 followed the lowest from end to end, by our own optimiser: each image was relaxed across the path, with a spring to its proposed place, and the saddles of any highest humps were then converged with no spring. A saddle's order was tested only in the gas's own vibrations. Minima were relaxed in r²SCAN+rVV10 with every atom free and the cell fixed. No way was tried on which the gas comes out in pieces or changes atoms with the sheet, and reactions weren't searched for, so a lower route or minimum may exist.", "lab_check": "This kind missed four of its five marks against measurements, in r²SCAN+rVV10, one of them only for want of two rates. The barriers out of bilayer silica's cage for Ar, Kr and Xe are 1% under, 11% over and 22% over those that we infer from release temperatures on Ru (Zhong et al., Adv. Funct. Mater. 29, 1806583), so their rise from Ar to Xe is 57% too steep. Ten wells on graphene are 19% deeper in all than values scaled from graphite's, and neon's twice as deep. Three wells' heights are within 4%. Of twelve measured limits on rates through perfect sheets, ten are met, and for two we have no rate. We found no measured barrier for a known vacancy, boundary or hole, so those are unchecked.", "known_errors": "The search can miss a lower path or minimum. Eight random cases were searched again, harder and from another seed: seven gave the same within 2 meV, and one a top 16% higher. In cells 1.8 times as large, three cases on graphene and h-BN had tops and wells within 7%. The other functionals are at the main one's lattice constant, so part of their spread is strain. In graphene and h-BN, RPBE gains about 0.8 eV for each Å by which the sheet's bonds lengthen in all, which can be most of a low barrier, and rev-vdW-DF2 a third of that. On the chalcogenides that turns the relaxations' noise into up to 0.01 eV, or all of helium's well. ", "definitions": "Energies count from the free, relaxed gas and the empty sheet, unless they say otherwise. The path runs from above the sheet to below it. A height is that of the gas's centre of mass over the sheet's middle plane, as that lies about the opening. A well is a minimum in which the gas is whole, and none of its atoms lies within 1.2 times their covalent radii's sum of one of the sheet's. A minimum that fails that test counts as bonded, but for a noble gas's. The energy that is simply called the well's is that of the lowest before the path's first hump, or where the faces are alike, of any deeper one after its last, whose mirror image would come first. One within the opening is any between the first and last humps, and can lie outside the sheet. The contacts are the shortest, and the tightest for the atoms' covalent radii, and needn't be whole shells. An element's widening is the mean move, away from the gas and within the sheet's plane, of its atom that is nearest to the gas and any up to 0.3 Å further.", "empty_sheet": {"cell": "C60N6", "lattice_constant_A": 2.456, "faces_are_alike": true, "widest_straight_channel_radius_to_the_nuclei_A": 2.84, "buckling_A": 0.0, "cell_moment_muB": 0, "about": "It was relaxed from the lowest form that an earlier search, in our DFT code, had found from starts near the plain cut. One whose atoms have hopped to other sites could be lower.", "largest_move_as_the_opening_relaxed_A": 0.07}, "free_gas": {"moment_muB": 0}, "energies": {"top_over_the_free_gas_eV": {"r²SCAN+rVV10": 0.66, "HSE06+D3(BJ)": 0.67, "rev-vdW-DF2": 0.74, "RPBE+D3(0)": 0.92}, "well_over_the_free_gas_eV": {"r²SCAN+rVV10": -0.152, "HSE06+D3(BJ)": -0.14, "rev-vdW-DF2": -0.136, "RPBE+D3(0)": -0.115}, "top_over_the_well_eV": {"r²SCAN+rVV10": 0.81, "HSE06+D3(BJ)": 0.81, "rev-vdW-DF2": 0.87, "RPBE+D3(0)": 1.03}}, "agreement": {"top_over_the_free_gas": "The 4 functionals span 0.26 eV (39% of r²SCAN+rVV10's value), and agree on the sign.", "well_over_the_free_gas": "The 4 functionals span 0.037 eV (24% of r²SCAN+rVV10's value), and agree on the sign.", "note": "At the top the sheet's bonds are 0.14 Å shorter in all than when it is empty. By a fit across our cases, that alone raises RPBE+D3(0)'s value by about 0.1 eV, as the sheet isn't at its own lattice constant, so the spread here isn't that of the fully relaxed methods."}, "the_gas's_vibrations_per_cm": {"about": "Harmonic, with the sheet held still, and negative where imaginary. Those under about 100 are within the noise.", "at_the_top": [188, 198], "along_the_path": -81}, "what_zero_point_energy_would_add_to_the_top_eV": 0.024, "rates": {"about": "Passages a second through one opening, from the gas at 1 bar, by harmonic transition-state theory with no tunnelling: the prefactor times exp(−top/kT). The prefactor has the ideal gas's free energy, and its vibrations and zero-point energy, free and at the top, with the sheet held still and soft or imaginary modes taken as at least 50 cm⁻¹. It counts one saddle, however many alike there are, and assumes that the opening is empty, so it's rough, by a factor of ten or more. A method whose rate would exceed that at which the gas arrives at the channel is left out.", "at_25_C": {"the_gas's_entropy_J_per_mol_K": 155, "log10_of_arrivals_per_s": 8.8, "log10_of_the_prefactor_per_s": 5.8, "log10_of_the_rate_per_s": {"r²SCAN+rVV10": -5.3, "HSE06+D3(BJ)": -5.5, "rev-vdW-DF2": -6.7, "RPBE+D3(0)": -9.7}, "spread_in_decades": 4.4}, "at_400_C": {"the_gas's_entropy_J_per_mol_K": 172, "log10_of_arrivals_per_s": 8.6, "log10_of_the_prefactor_per_s": 6.0, "log10_of_the_rate_per_s": {"r²SCAN+rVV10": 1.1, "HSE06+D3(BJ)": 1.0, "rev-vdW-DF2": 0.5, "RPBE+D3(0)": -0.9}, "spread_in_decades": 1.9}}, "well_before_the_top": {"height_A": 2.14, "from_the_axis_A": 0.04, "closest_contacts_A": ["Ar to N 3.53", "Ar to N 3.54", "Ar to N 3.56", "Ar to N 3.56", "Ar to N 3.58", "Ar to N 3.59"], "bader_charge_e": -0.01, "largest_move_of_a_sheet_atom_A": 0.01, "cell_moment_muB": 0}, "top_of_the_path": {"height_A": 0.0, "from_the_axis_A": 0.0, "closest_contacts_A": ["Ar to N 2.86", "Ar to N 2.86", "Ar to N 2.86", "Ar to N 2.86", "Ar to N 2.86", "Ar to N 2.86"], "bader_charge_e": -0.03, "widening_A": {"N": 0.02}, "largest_move_of_a_sheet_atom_A": 0.02, "cell_moment_muB": 0, "energy_of_deforming_the_sheet_alone_eV": 0.02}, "path": {"about": "In r²SCAN+rVV10 on the quicker settings and the coarser mesh, with the smearing's entropy. Here energies count from the first image, in which the gas is already near the sheet, at about -0.10 eV from the free gas. The images include the saddles that were climbed. The others are only roughly relaxed, on springs, and can lie a few per cent over those. Of two humps that mirror each other only one was climbed.", "images_height_A": [3.0, 2.45, 1.91, 1.37, 0.82, 0.0, -0.82, -1.37, -1.91, -2.45, -3.0], "images_eV": [0.0, -0.04, -0.05, 0.07, 0.37, 0.76, 0.37, 0.07, -0.05, -0.04, 0.0], "saddles": [{"height_A": 0.0, "eV": 0.76}]}, "structures": {"about": "Cartesian positions in Å, from r²SCAN+rVV10, of the guest and then of 24 of the sheet's atoms about its way.", "cell": [[14.737, 0.0, 0.0], [-7.368, 12.762, 0.0], [0.0, 0.0, 14.0]], "empty": ["C -1.17 3.50 0.00", "N 0.00 2.84 0.00", "C -1.22 4.94 0.00", "C 2.45 -2.76 0.00", "C 3.67 -3.53 0.00", "N 2.46 -1.42 0.00", "N 2.46 1.42 0.00", "C 3.62 0.74 0.00", "C 1.17 3.50 0.00", "C 2.45 2.76 0.00", "C 3.62 -0.74 0.00", "C 4.89 -1.41 0.00", "C 4.89 1.41 0.00", "C 3.67 3.53 0.00", "C -3.62 0.74 0.00", "C -2.45 -2.76 0.00", "C -1.17 -3.50 0.00", "C -3.62 -0.74 0.00", "N -2.46 -1.42 0.00", "N -2.46 1.42 0.00", "C -3.67 3.53 0.00", "C -2.45 2.76 0.00", "N 0.00 -2.84 0.00", "C 1.17 -3.50 0.00"], "well_before_the_top": ["Ar -0.01 -0.03 2.14", "C -1.17 3.50 0.00", "N 0.00 2.84 0.00", "C -1.22 4.94 0.00", "C 2.45 -2.76 -0.01", "C 3.67 -3.53 0.00", "N 2.46 -1.42 -0.01", "N 2.46 1.42 -0.01", "C 3.62 0.74 0.00", "C 1.17 3.50 0.00", "C 2.45 2.76 0.00", "C 3.62 -0.74 0.00", "C 4.89 -1.41 0.00", "C 4.89 1.41 0.00", "C 3.67 3.53 0.00", "C -3.62 0.74 0.00", "C -2.45 -2.76 -0.01", "C -1.17 -3.50 -0.01", "C -3.62 -0.74 -0.01", "N -2.46 -1.42 -0.01", "N -2.46 1.42 -0.01", "C -3.67 3.53 0.00", "C -2.45 2.76 0.00", "N 0.00 -2.84 -0.01", "C 1.17 -3.50 -0.01"], "top_of_the_path": ["Ar 0.00 0.00 0.00", "C -1.17 3.52 0.00", "N 0.00 2.86 0.00", "C -1.22 4.95 0.00", "C 2.46 -2.77 0.00", "C 3.67 -3.53 0.00", "N 2.48 -1.43 -0.01", "N 2.48 1.43 0.00", "C 3.63 0.75 0.00", "C 1.17 3.52 0.00", "C 2.46 2.77 0.00", "C 3.63 -0.75 0.00", "C 4.89 -1.41 0.00", "C 4.89 1.41 0.00", "C 3.67 3.53 0.00", "C -3.63 0.74 0.00", "C -2.46 -2.77 0.00", "C -1.17 -3.52 0.00", "C -3.63 -0.75 0.00", "N -2.48 -1.43 0.00", "N -2.48 1.43 0.01", "C -3.67 3.53 0.00", "C -2.46 2.77 0.00", "N 0.00 -2.86 0.00", "C 1.17 -3.52 0.00"]}, "run_times": ["r²SCAN+rVV10 relaxations of the perfect sheet's unit in VASP, at eight lattice constants (2 atoms): 292 s on 8 vCPUs (AMD EPYC).", "r²SCAN+rVV10 relaxation in VASP, with any trials of other spin states, 5 runs (66 to 67 atoms): 354 to 1,140 s each on 16 vCPUs (AMD EPYC, Intel Xeon).", "a search for resting places and paths, by the learned potential PET-MAD-S 1.6 (67 atoms): 128 s on 8 vCPUs (AMD EPYC).", "r²SCAN+rVV10 relaxation of one image across its path, in VASP, 12 runs (67 atoms): 231 to 657 s each on 16 vCPUs (AMD EPYC, Intel Xeon).", "r²SCAN+rVV10 search for a saddle in VASP, with the guest's vibrations and any trials of other spin states there (67 atoms): 1,286 s on 16 vCPUs (AMD EPYC).", "single points in VASP, with any trials of other spin states, by r²SCAN+rVV10, rev-vdW-DF2, RPBE+D3(0), 3 runs (66 to 67 atoms): 1,938 to 3,137 s each on 16 vCPUs (Intel Xeon).", "single points in VASP, with any trials of other spin states, by r²SCAN+rVV10, HSE06+D3(BJ), 3 runs (66 to 67 atoms): 1,180 to 1,543 s each on 32 vCPUs (AMD EPYC).", "single points in VASP, with any trials of other spin states, by r²SCAN+rVV10 (66 atoms): 352 s on 16 vCPUs (AMD EPYC).", "single points in VASP, with any trials of other spin states, by r²SCAN+rVV10, rev-vdW-DF2, RPBE+D3(0) (1 atoms): 249 s on 8 vCPUs (AMD EPYC).", "single points in VASP, with any trials of other spin states, by r²SCAN+rVV10, HSE06+D3(BJ) (1 atoms): 208 s on 8 vCPUs (AMD EPYC).", "single points in VASP, with any trials of other spin states, by r²SCAN+rVV10 (1 atoms): 88 s on 8 vCPUs (AMD EPYC)."]}